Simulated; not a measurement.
{"formula": "Li2UTiS4", "space_group": "P2/m", "property": "band gap", "method": {"name": "HSE06, without phonons or spin–orbit coupling", "program": "dft", "known_error": "We have no test on such magnets, and in our tests on four magnetic dioxides of actinides HSE06 missed the measured gap by 0.3 eV on average."}, "notes": ["Whether the gap is direct is judged in the zone of the magnetic cell, which is twice as large as the crystal's primitive cell and folds its bands.", "HSE06 can hold up moments and open a false gap in a compound that is really a metal, as many with one d electron or a mixed valence are.", "HSE06 with spin–orbit coupling isn't set up here for magnets.", "Spin–orbit coupling, which is left out, splits a partly filled f shell, and may change this gap markedly.", "The remaining notes are on the crystal's structure and ground state.", "A partly filled 5f shell has several states in r²SCAN, and a calculation can end in one that is up to 0.1 eV per atom above the lowest, with another gap and another ranking of the magnetic orders.", "The ground state's moments on uranium are the spins alone, without the orbital moments that spin–orbit coupling brings. The real moments on uranium, and their order, may be quite different, or they may vanish.", "r²SCAN puts the filled 5f levels of uranium too high and the empty ones too low, which can close a gap.", "r²SCAN can give a metal moments that are too large, or that the real one lacks, and can choose the wrong order."], "caution": "The crystal's structure or ground state is in some doubt; see the notes after the results.", "structure": {"cell": {"a": 6.433, "b": 3.773, "c": 6.558, "beta": 108.71}, "sites": [["Li", "1a", 0, 0, 0], ["Li", "1e", 0.5, 0.5, 0], ["U", "1f", 0, 0.5, 0.5], ["Ti", "1g", 0.5, 0, 0.5], ["S", "2m", 0.2654, 0, 0.7565], ["S", "2n", 0.2722, 0.5, 0.2646]], "relaxed_in": "r²SCAN", "starting_structure": "a calculated one from the Alexandria database"}, "values": {"band_gap_eV": 0.9, "gap_type": "indirect", "least_direct_gap_eV": 0.98, "band_gap_with_spin_orbit_eV": null}, "ground_state": {"method": "r²SCAN", "program": "dft", "energy_above_hull_meV_per_atom": 41, "band_gap_eV": 0.0, "band_gap_with_spin_orbit_eV": 0.0, "magnetic_order": "antiferromagnetic", "kind_of_order_is_decided_in_this_method": false}, "notes_on_the_results": {"notes": ["The structure was relaxed as a metal's, since r²SCAN leaves it no gap.", "The remaining notes are on the crystal's structure and ground state.", "The magnetic order is undecided, since the lowest states are too close to rank with confidence.", "The ground state's bands, in r²SCAN, touch or overlap only slightly, and that functional can close a real gap.", "Spin–orbit coupling takes the ground state's density of states at the Fermi level from 0.07 to 0.09 per eV per atom."]}, "run_times": {"this_property": ["HSE06 single point with band energies, 2 runs (16 atoms, 70 k-points, spin-polarised): 17 min (bands at 7 k-points) and 18 min (bands at 8 k-points) on 16 vCPUs (Intel Xeon).", "HSE06 single point with band energies (16 atoms, 70 k-points, bands at 8 k-points, spin-polarised): 65 min on 32 vCPUs (Intel Xeon).", "PBEsol+U single point, 3 runs (16 atoms, 8 k-points, spin-polarised): 13 to 68 s each on 4 vCPUs (Intel Xeon), summing to 1.9 min.", "PBEsol+U search for the lowest filling of the orbitals (16 atoms, 8 k-points, spin-polarised, light settings): 3.1 min on 4 vCPUs (Intel Xeon).", "Together these used 44 vCPU-hours."]}}